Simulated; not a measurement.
{"formula": "Ba2Mg4Sn3Bi", "space_group": "P-4m2", "property": "relaxed structure and formation energy", "method": {"name": "r²SCAN", "program": "dft", "known_error": "On alloys and other crystals with few anions or none in our tests, it missed measured formation enthalpies by 0.05 eV per atom and volumes by 1.5% on average. Its competing phases and elements may have used any of our builds. Put on one zero, their energies agreed within 0.13 meV per atom in nine of ten, but about one magnetic run in fifty ended in another state."}, "notes": ["A learned potential took the relaxation's first steps, and DFT finished it. No distortion of lower symmetry was looked for, except any that an order of spins or orbitals brings, so the crystal may be unstable against one.", "The values with spin–orbit coupling rest on a further run, with no atom moved. All the others leave it out.", "The hull is built from a list of measured and predicted phases of these elements, in the same method. Most of those were relaxed by a learned potential and then loosely by DFT, which in a few left the potential's cell as it was.", "Without spin–orbit coupling, which lowers free atoms of Tl, Pb, Bi and Po, the cohesive energy is too high.", "The states at the Fermi level are averaged over about 0.1 eV.", "A label such as Mg1 counts that element's sites, in the structure's order.", "Our list of phases has no other structure of this formula, so none was compared.", "r²SCAN puts grey tin, the reference for Sn, about 0.1 eV per atom too far below white tin, the metal (against the real difference in Mehl et al., arXiv:2010.07168). So a metal's formation energy can be about 0.1 eV too high for each Sn atom, as our fit to measured intermetallics also finds, with a wide scatter. That changes its energy above the hull only where elemental Sn is a competing phase."], "structure": {"cell": {"a": 5.005, "c": 11.958}, "sites": [["Ba", "2g", 0, 0.5, 0.25], ["Mg", "1a", 0, 0, 0], ["Mg", "1b", 0.5, 0.5, 0], ["Mg", "2g", 0, 0.5, 0.6331], ["Sn", "1c", 0.5, 0.5, 0.5], ["Sn", "2g", 0, 0.5, 0.8669], ["Bi", "1d", 0, 0, 0.5]], "relaxed_in": "r²SCAN", "before_relaxation": {"source": "a calculated one from the Alexandria database", "space_group": "P-4m2", "cell": {"a": 5.03, "c": 12.045}, "sites": [["Ba", "2g", 0, 0.5, 0.2499], ["Mg", "1a", 0, 0, 0], ["Mg", "1b", 0.5, 0.5, 0], ["Mg", "2g", 0, 0.5, 0.6338], ["Sn", "1c", 0.5, 0.5, 0.5], ["Sn", "2g", 0, 0.5, 0.8671], ["Bi", "1d", 0, 0, 0.5]]}}, "values": {"formation_energy_eV_per_atom": -0.585, "energy_above_hull_meV_per_atom": 48, "cohesive_energy_eV_per_atom": 2.88, "band_gap_eV": 0.0, "states_at_fermi_level_per_eV_per_atom": 0.16, "unenhanced_sommerfeld_coefficient_mJ_per_K2_per_mol_of_atoms": 0.39, "density_g_per_cm3": 5.19, "volume_Å3_per_atom": 29.96, "magnetic_order": "none", "formation_energy_with_spin_orbit_eV_per_atom": -0.58, "band_gap_with_spin_orbit_eV": 0.0, "states_at_fermi_level_with_spin_orbit_per_eV_per_atom": 0.15, "dimensions_of_bonding": 3, "is_polar": false, "nearest_neighbours_Å": {"Mg–Sn": 2.8, "Mg–Bi": 2.97, "Ba–Sn": 3.8}, "neighbours": {"Ba": "6 Sn (4 at 3.80 and 2 at 3.90 Å), 8 Mg (4 at 3.81 and 4 at 3.90 Å) and 2 Bi at 3.90 Å [1 more Sn at 4.58 Å]", "Mg1 and Mg2": "4 Sn at 2.97 Å, 4 Mg at 3.54 Å and 4 Ba at 3.90 Å", "Mg3": "3 Sn (1 at 2.80 and 2 at 2.97 Å), 2 Bi at 2.97 Å and 4 Ba at 3.81 Å", "Sn1": "4 Mg at 2.97 Å, 4 Bi at 3.54 Å and 4 Ba at 3.90 Å [distorted cuboctahedron]", "Sn2": "5 Mg (1 at 2.80 and 4 at 2.97 Å) and 4 Ba at 3.80 Å", "Bi": "4 Mg at 2.97 Å, 4 Sn at 3.54 Å and 4 Ba at 3.90 Å [distorted cuboctahedron]"}, "lowest_mixture_of_other_formulas": [{"formula": "BaMg2Sn2", "space_group": "P4/nmm", "share_of_atoms": 0.75, "formation_energy_eV_per_atom": -0.578, "structure_is_from": "the Materials Project"}, {"formula": "BaMg2Bi2", "space_group": "P-3m1", "share_of_atoms": 0.25, "formation_energy_eV_per_atom": -0.799, "structure_is_from": "the Materials Project"}], "energy_above_that_mixture_meV_per_atom": 48}, "notes_on_the_results": {"notes": ["The formation energy is relative to bcc Ba, hcp Mg, grey Sn and rhombohedral Bi.", "No moments survive from a start with parallel spins."]}, "run_times": {"relaxation_and_ground_state": ["The learned potential PET-MAD, first guess at the structure, which DFT may not use (10 atoms): 19 s on 4 vCPUs (AMD EPYC).", "r²SCAN single point, 4 runs (10 atoms): from 14 s (100 k-points, light settings) to 28 s (294 k-points) on 4 vCPUs (AMD EPYC), summing to 81 s.", "r²SCAN relaxation (10 atoms, 128 k-points, 5 steps): 13 s on 16 vCPUs (AMD EPYC).", "r²SCAN single point with band energies (10 atoms, 144 k-points, bands at 102 k-points): 14 s on 16 vCPUs (AMD EPYC).", "r²SCAN single point with density of states (10 atoms, 64 k-points, 512-point k-mesh for the density of states): 28 s on 4 vCPUs (AMD EPYC).", "r²SCAN+SOC single point with density of states (10 atoms, 64 k-points, 512-point k-mesh for the density of states): 25 s on 16 vCPUs (AMD EPYC).", "Together these used 22 vCPU-minutes."]}}